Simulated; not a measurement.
{"formula": "RbUSbO6", "space_group": "Imma", "property": "effective masses", "method": {"name": "r²SCAN without spin–orbit coupling or phonons, as the bare bands' conductivity masses, averaged over each edge's carriers at 300 K", "program": "The DFT code and BoltzTraP2 26.3.1"}, "notes": ["A carrier's mass is the harmonic mean over directions.", "The distance to the next band is the least at one k-point, among the states within 0.1 eV of the edge.", "A density-of-states mass gives the effective density of states at 300 K, and can lie under the conductivity mass where a band isn't parabolic.", "Values are capped at 50 mₑ. A heavier mass is only rough, and the interpolation's noise can make it far too light.", "In reality an actinide's 5f bands are much changed by spin–orbit coupling and by correlation, which are left out, so the figures for any edge that is made of them are only a rough guide.", "Coordinates of k are in the reciprocal axes of the conventional cell.", "The remaining notes are on the crystal's structure and ground state.", "Where empty 5f levels set the gap, that in r²SCAN can be far narrower than a hybrid functional's, and we haven't tested it against measurement.", "With spin–orbit coupling a gap in r²SCAN is usually too narrow, so it needn't be nearer the real one than the gap without."], "caution": "Some of these results are doubtful; see the notes after them.", "values": {"electron_mass_mₑ": 30, "electron_masses_by_direction_mₑ": {"along b": 10, "along a": "over 50", "along c": "over 50"}, "electron_density_of_states_mass_mₑ": 21, "effective_density_of_conduction_states_at_300_K_per_cm3": 2.4e+21, "conduction_bottom_at": "Γ", "distance_to_the_next_conduction_band_eV": 0.0, "hole_mass_mₑ": 1.5, "hole_masses_by_direction_mₑ": {"along a": 1.2, "along b": 1.5, "along c": 2.0}, "hole_density_of_states_mass_mₑ": 1.4, "effective_density_of_valence_states_at_300_K_per_cm3": 4.3e+19, "valence_top_at": "zone-boundary point k = (0, 0, 1)", "distance_to_the_next_valence_band_eV": 0.17}, "structure": {"cell": {"a": 7.314, "b": 7.882, "c": 10.749}, "sites": [["Rb", "4e", 0, 0.25, 0.5946], ["U", "4a", 0, 0, 0], ["Sb", "4c", 0.25, 0.25, 0.25], ["O", "4e", 0, 0.25, 0.3149], ["O", "4e", 0, 0.25, 0.9299], ["O", "16j", 0.1982, 0.0705, 0.1248]], "relaxed_in": "r²SCAN", "starting_structure": "a calculated one from the Alexandria database"}, "ground_state": {"method": "r²SCAN", "program": "dft", "energy_above_hull_meV_per_atom": 0, "magnetic_order": "none"}, "notes_on_the_results": {"notes": ["The conduction band comes within 0.02 eV of its bottom at the zone-boundary point k = (0, 0, 1) too.", "Electrons, whose edge lies at Γ: 10.4 mₑ along b, 350 along a and 1100 along c, with a harmonic mean of 30.1. Their band comes within 0.02 eV of that edge at the zone-boundary point k = (0, 0, 1), where the gap counts as direct. Their density-of-states mass, with all bands and valleys, is 20.8 mₑ. At the edge's own wavevector, the next band lies 0.14 eV higher. Among the states within 0.1 eV of the edge, that vertical distance falls to zero.", "The gap of these bands, 1.92 eV, is well under HSE06's with spin–orbit coupling, 3.22, so their edges may be other states than the real ones, or have other shapes."], "on_the_method": {"known_error": "We have no test on bands as narrow as its electrons', whose masses depend strongly on the functional, and whose real carriers often hop as small polarons."}}, "run_times": {"this_property": ["r²SCAN single point with band energies, 5 runs (18 atoms, 45 k-points): from 10 s (bands at 38 k-points) to 52 s (bands at 320 k-points) on 16 vCPUs, summing to 2.2 min.", "BoltzTraP2, band interpolation and Boltzmann transport (18 atoms, 6 bands, 256 irreducible k-points): 8 s on 4 vCPUs (AMD EPYC).", "Together these used 37 vCPU-minutes."]}}